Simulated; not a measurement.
{"formula": "HfCo2SiC", "space_group": "Cmcm", "property": "Bader charges", "method": {"name": "r²SCAN, with Bader's analysis of the density", "program": "our DFT code", "known_error": "In our tests on over 100 crystals, our DFT code's and VASP's mean charges of an element differed by 0.01 e in the median, and by about 0.3 e at most, in perchlorates, where our DFT code's match a calculation with all the electrons."}, "notes": ["A Bader charge is not an oxidation state: in a salt it's usually smaller, and in an alloy it also counts how the atoms share the space.", "Our own script averages the atoms' charges, and gives any maximum of the density on a bond between two like atoms of a non-metal or metalloid to those atoms.", "Electrons between the atoms, as in an electride, count as an atom's unless the density has a maximum there.", "The values leave out spin–orbit coupling.", "The remaining notes are on the crystal's structure and ground state.", "r²SCAN puts the magnetic metals Cr, Fe and Co too low in energy beside many of their compounds, so one that has been made can seem unstable, most of all where that element is among its competing phases.", "r²SCAN can give a metal moments that are too large, or that the real one lacks, and can choose the wrong order."], "structure": {"cell": {"a": 3.444, "b": 10.527, "c": 6.526}, "sites": [["Hf", "4c", 0, 0.4615, 0.25], ["Co", "8f", 0, 0.165, 0.0569], ["Si", "4c", 0, 0.7358, 0.25], ["C", "4a", 0, 0, 0]], "relaxed_in": "r²SCAN", "starting_structure": "a guess, made by putting other elements into a structure that a learned potential had relaxed, and scaling its cell"}, "values": {"mean_charges_e": {"Hf": 1.94, "Co": -0.28, "Si": 0.16, "C": -1.54}, "mean_basin_volumes_Å3": {"Hf": 12.3, "Co": 11.6, "Si": 12.3, "C": 11.3}}, "ground_state": {"method": "r²SCAN", "program": "our DFT code", "energy_above_hull_meV_per_atom": 127, "magnetic_order": "antiferromagnetic"}, "run_times": {"this_property": ["Our DFT code, r²SCAN single point with Bader charges (20 atoms, 384 k-points, spin-polarised): 2.7 min on 16 vCPUs (Intel Xeon)."]}}